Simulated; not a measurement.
{"formula": "Ta2NbW5", "space_group": "I4/mmm", "property": "optical response and colour of a metal", "method": {"name": "r²SCAN", "program": "dft", "known_error": "In our tests on 21 metals, its reflectance near 633 nm missed the measured one by 4 percentage points in the median, but by 19 to 28 in copper, TiN and AuAl₂, and in an earlier test by 38 in VN."}, "notes": ["The spectrum is that of independent particles, without local fields or spin–orbit coupling. The free electrons' damping isn't calculated, but taken as 0.1 eV. The transitions between bands are smeared by 0.1 eV, and their lifetimes, which would smooth peaks and dips, are left out.", "A reflectance is a flat surface's at normal incidence, and the colour is that of its mirror reflection in daylight. They and ε are means over polarisations. The film is free-standing and has that mean ε, and the sunlight is AM1.5G. The sphere is far smaller than the wavelength, and a value for a range is a mean over photon energy.", "The lowest plasmon is taken as the first energy at which ε₁ rises through zero with an ε₂ under 2, or under 5 if that zero is sharp."], "values": {"unscreened_plasma_energy_of_free_electrons_eV": 7.06, "least_unscreened_plasma_energy_over_polarisations_eV": 6.62, "polarisation_of_plasmon_and_onset": "none, as they are those of the mean ε", "lowest_plasmon_eV": null, "interband_onset_eV": null, "reflectance_percent": {"450 nm": 52, "550 nm": 51, "633 nm": 59, "650 nm": 61}, "permittivity_at_633_nm": {"ε1": -5.2, "ε2": 19}, "interband_ε2": {"0.5 eV": 52, "0.75 eV": 32, "1 eV": 25, "1.25 eV": 26, "1.5 eV": 28, "2 eV": 18, "3 eV": 19, "5 eV": 21}, "plasmonic_quality_−ε1/ε2_at_633_nm": 0.27, "colour_CIELAB": {"L*": 77, "a*": 4, "b*": 1, "C*": 4}, "sunlight_absorbed_by_an_opaque_piece_percent": 36, "daylight_through_a_10_nm_film_percent": 24, "width_of_hyperbolic_range_eV": 0.0, "absorption_of_a_small_sphere_in_water_um2_per_um3": {"400 to 700 nm": 13, "700 to 1350 nm": 4.4}, "mean_interband_ε2_from_800_to_2500_nm": 30}, "structure": {"cell": {"a": 4.538, "c": 12.846}, "sites": [["Ta", "4e", 0, 0, 0.2499], ["Nb", "2a", 0, 0, 0], ["W", "2b", 0, 0, 0.5], ["W", "8g", 0, 0.5, 0.1234]], "relaxed_in": "r²SCAN", "starting_structure": "a calculated one from the Alexandria database"}, "ground_state": {"method": "r²SCAN", "program": "dft", "energy_above_hull_meV_per_atom": 14, "magnetic_order": "none"}, "notes_on_the_results": {"notes": ["The free electrons' plasma energy is 7.06 eV (7.3 across c and 6.6 along c). The mean ε₁ first rises through zero at 2.17 eV, but with an ε₂ of 18 that is too damped to count as a plasmon. The mean ε has no plasmon up to 24 eV.", "Up to 8 eV, the mean ε₂ of the transitions between bands has a local peak of 24 at 5.2 eV. It is already over 1 at 0.3 eV, the lowest energy that is looked at, so no onset is given.", "The absorption of a small sphere of it in water has no strong, clear peak between 0.5 and 5 eV. The sphere's plasmon needs ε₁ near −3.5 and a small ε₂."]}, "run_times": {"this_property": ["r²SCAN single point with independent-particle optics (8 atoms, 512 k-points, 136 bands, k·p interpolation between the k-points): 2.2 min on 4 vCPUs (AMD EPYC)."]}}